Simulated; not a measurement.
{"formula": "Cu2ZnGeTe2S2", "space_group": "Fmm2", "property": "surface energy and work function", "of": {"face": "(0 1 0)", "terminations": ["ZnGeS2, with Cu2Te2 at 2.02 Å beneath it as cut", "Cu2Te2, with ZnGeS2 at 2.02 Å beneath it as cut"]}, "method": {"name": "r²SCAN on a slab", "program": "dft", "known_error": "In our r²SCAN tests, work functions were 0.2 eV too low on average and up to 0.7 (37 faces of 16 crystals), and five elements' mean surface energies within 21% of measurement; compounds' are untested."}, "notes": ["The surface stress is rough: in our test on one face of a metal, it went from 0.8 to 1.9 N/m with the mesh and the thickness.", "The cut breaks 4.5 Cu–S (2.30 Å), 2.2 Ge–Te (2.57 Å) and 2.2 Zn–Te (2.62 Å) bonds per nm², for the two new faces together.", "The slab's two sides differ, so its energy and stress are their means, and any pair of numbers is in the order of the terminations.", "The slab is bare and stoichiometric. A learned potential (PET-OMat) chose its cut and starting positions, from which r²SCAN relaxed it, with its middle held. A reconstruction may have been missed, and no other thickness was tried.", "The values leave out spin–orbit coupling.", "The remaining notes are on the crystal's structure and ground state.", "r²SCAN puts Cu's and Ag's filled d levels too high, so such a compound's gap is typically 0.6 to 1.1 eV too narrow, and can close."], "caution": "Some of these results are doubtful; see the notes after them.", "values": {"mean_surface_energy_J_per_m2": 0.34, "work_function_eV": [5.34, 5.11], "mean_tensile_surface_stress_averaged_over_directions_N_per_m": 1.3, "outer_atoms_move_out_from_slab_middle_A": [{"Ge": 0.41, "S": -0.02, "Zn": -0.36}, {"Te": {"least": 0.13, "greatest": 0.43}, "Cu": -0.66}]}, "structure": {"cell": {"a": 7.926, "b": 8.093, "c": 11.292}, "sites": [["Cu", "8b", 0.25, 0.25, 0], ["Zn", "4a", 0, 0, 0.2077], ["Ge", "4a", 0, 0, 0.7165], ["Te", "8c", 0, 0.2484, 0.3559], ["S", "8d", 0.2385, 0, 0.596]], "relaxed_in": "r²SCAN", "starting_structure": "a calculated one from the Open Quantum Materials Database", "slab": {"atoms": 24, "thickness_A": 12.1, "surface_cell": {"a": 6.9, "b": 6.9, "gamma": 109.9}}}, "ground_state": {"method": "r²SCAN", "program": "dft", "energy_above_hull_meV_per_atom": 87, "magnetic_order": "none"}, "notes_on_the_results": {"notes": ["The atoms of so soft a crystal can stay where the learned potential left them, with forces under the limit, so the outer atoms' moves are unsure."]}, "run_times": {"this_property": ["The learned potential PET-OMat, first guess at the structure, which DFT may not use (8 atoms): 11 s on 4 vCPUs (AMD EPYC).", "The learned potential PET-OMat, screening and relaxations of candidate slabs, 3 runs (at most 112 atoms): from 90 s (1 face) to 5.0 min (13 faces) on 16 vCPUs, summing to 8.0 min.", "r²SCAN relaxation in a fixed cell, 5 runs (cell with vacuum): from 57 s (24 atoms, 36 k-points, 6 steps) to 5.2 min (48 atoms, 28 k-points, 13 steps) on 16 vCPUs (AMD EPYC), summing to 13 min.", "r²SCAN single point, 9 runs: from 27 s (8 atoms, 1,200 k-points) to 3.4 min (48 atoms, 48 k-points, cell with vacuum) on 16 vCPUs (AMD EPYC), summing to 14 min.", "r²SCAN single point with band energies (48 atoms, 48 k-points, bands at 17 k-points, cell with vacuum): 3.8 min on 16 vCPUs (AMD EPYC).", "Together these used 10 vCPU-hours.", "These runs were for 5 cuts of its faces together."]}}